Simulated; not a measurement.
{"material": "amorphous Hf₇₀Si₃₀ oxynitride with 50% N", "nominal_atomic_percent": {"Hf": 26.92, "N": 30.77, "O": 30.77, "Si": 11.54}, "how_its_cells_were_made": "The learned potential PET-MAD-S 1.6 cooled 6 melts of about 104 atoms (starting temperature 4300 to 4500 K) at 94 to 99 K/ps, with its pressure corrected to DFT's, to 45% of their starting temperature, and then to 300 K in a few ps. VASP, in r²SCAN+rVV10 without spin, then relaxed each glass's atoms and volume at 0 K. Springs kept the hot anions from pairing. So fast a quench leaves more disorder than a real glass has, and the composition may really crystallise or unmix.", "cell": "Number 4 of 6. One cell's values scatter about the glass's.", "atoms_in_the_cell": {"Hf": 28, "N": 32, "O": 32, "Si": 12}, "structure": {"method": "A learned potential's quench, last relaxed in r²SCAN+rVV10 by our DFT code.", "cubic_cell_side_angstrom": 10.975, "positions_angstrom": {"Hf": [[4.23, 6.06, 10.84], [7.47, 7.11, 1.83], [0.53, 10.67, 4.51], [8.04, 10.84, 5.41], [8.63, 7.42, 7.26], [9.14, 4.14, 1.7], [4.36, 0.77, 4.73], [1.13, 3.35, 10.04], [7.57, 5.46, 4.6], [0.39, 9.16, 7.76], [6.03, 8.43, 5.32], [0.5, 0.22, 10.21], [9.97, 2.42, 4.66], [5.12, 2.53, 9.78], [5.54, 5.06, 7.12], [0.52, 8.66, 1.99], [10.7, 4.77, 6.8], [4.75, 3.67, 1.92], [10.4, 1.54, 7.59], [7.2, 2.43, 6.8], [10.22, 6.13, 10.0], [3.75, 7.32, 8.05], [2.08, 1.56, 2.29], [5.91, 10.35, 7.71], [1.66, 5.13, 1.68], [7.04, 5.29, 9.95], [10.47, 7.04, 4.55], [2.81, 8.8, 5.54]], "N": [[2.34, 1.31, 4.47], [10.24, 2.29, 9.6], [7.0, 4.17, 2.77], [8.02, 0.77, 7.6], [1.99, 9.28, 3.59], [7.94, 1.96, 4.68], [5.4, 2.0, 3.35], [1.38, 1.4, 8.46], [2.67, 3.42, 2.25], [4.61, 8.82, 7.0], [10.75, 10.49, 1.07], [3.64, 5.65, 6.83], [0.6, 2.97, 6.09], [10.96, 4.52, 0.56], [10.05, 0.48, 5.7], [1.54, 9.62, 9.42], [7.08, 9.54, 3.99], [5.91, 0.73, 6.12], [4.94, 1.96, 0.72], [0.98, 5.9, 5.54], [10.03, 10.54, 8.76], [9.2, 5.92, 5.87], [6.32, 3.93, 5.4], [5.3, 6.17, 8.92], [3.79, 0.13, 2.45], [0.11, 1.33, 3.17], [6.32, 3.54, 8.38], [8.48, 5.98, 8.79], [9.32, 2.14, 1.28], [3.9, 5.76, 1.95], [2.37, 9.04, 1.06], [7.38, 9.14, 6.61]], "O": [[0.34, 4.9, 8.74], [7.17, 9.78, 9.21], [2.85, 4.04, 4.89], [4.37, 0.83, 8.65], [2.45, 5.0, 10.78], [4.45, 8.37, 2.55], [10.35, 7.61, 8.57], [6.14, 6.64, 0.44], [7.97, 0.97, 10.23], [1.51, 1.74, 0.3], [8.0, 3.63, 10.74], [8.06, 8.89, 1.46], [3.25, 3.01, 9.18], [0.62, 6.67, 2.72], [9.23, 3.17, 6.77], [10.18, 8.35, 6.16], [2.0, 7.86, 7.18], [6.66, 6.57, 6.15], [8.79, 0.06, 2.88], [6.02, 6.77, 3.58], [5.17, 4.27, 10.9], [8.73, 6.65, 3.34], [1.54, 10.16, 6.23], [6.44, 10.87, 1.65], [3.33, 2.14, 6.62], [9.73, 4.13, 3.61], [8.67, 6.01, 0.6], [0.57, 7.53, 0.05], [3.44, 6.79, 4.48], [10.45, 9.01, 3.71], [4.39, 9.75, 4.74], [3.08, 7.51, 9.96]], "Si": [[2.17, 2.65, 5.49], [2.63, 5.55, 5.48], [8.9, 2.25, 10.61], [3.24, 9.49, 2.42], [6.73, 2.93, 3.97], [5.22, 0.88, 1.95], [8.36, 10.87, 9.02], [4.41, 6.85, 3.09], [9.99, 0.74, 1.97], [2.99, 1.68, 8.18], [1.89, 8.48, 10.55], [7.56, 10.06, 2.48]]}}, "density": {"method": "The volume that VASP's r²SCAN+rVV10 gave after the learned potential's quench.", "known_error": "It was 4% from the measured density (root mean square) in 45 oxide glasses and dense films.", "g_per_cm3": 7.91}, "thermal_conductivity": {"method": "Calculated by the harmonic theory of Allen and Feldman, in r²SCAN+rVV10 without spin, by our plane-wave PAW DFT code. That relaxed the cell's atoms again at its volume, to 0.003 eV/Å, and found its force constants by perturbation theory, at 500 eV and Γ. They were interpolated to 4×4×4 wavevectors, with the long-ranged forces of the Born charges. A mode's diffusivity sums its couplings to the others by the heat flux, and we gave that sum's delta function a Gaussian's standard deviation of 1.3 meV, which is four spacings of the lower half of the modes. The modes have Bose–Einstein statistics, and the structure is frozen at every temperature. Anharmonicity, the long free paths of sound waves, any electrons' heat and a film's interfaces are left out.", "known_error": "It usually reads low, and it failed its check on films. For about 55 bulk oxide glasses at room temperature, it gave a median 0.8 of the measured value, and 0.65 to 1.1 for eight in ten. About a quarter of those were measured as diffusivities, which we multiplied by our own heat capacities. For 19 oxide and nitride films the median was 0.8 too, but that range was 0.5 to 1.6, and it predicted the changes between one laboratory's films no better than assuming none. In–Zn and In–Ga–Zn oxides read 0.45 to 0.75, and no oxide of Hf or Zr could be checked. Other temperatures are nearly unchecked, and the cold values can be much lower still, as Si₃N₄'s was at 100 K.", "at_300_k_w_per_m_k": 0.729, "along_x_y_and_z_at_300_k_w_per_m_k": [0.686, 0.727, 0.776], "by_temperature_w_per_m_k": {"100 K": 0.353, "150 K": 0.486, "200 K": 0.591, "250 K": 0.67, "300 K": 0.729, "400 K": 0.806, "500 K": 0.85, "600 K": 0.877}}, "dielectric_response": {"method": "Perturbation theory in r²SCAN+rVV10 by our DFT code, on a shifted 2×2×2 mesh, with the ions' part from the harmonic modes at Γ. One soft mode can dominate that part in a cell.", "known_error": "These weren't themselves checked against measurements. In 356 oxide cells both constants were a median 2% above those of a method in VASP, whose static constant erred by about 25% against measured oxides. That one was 1.6 to 1.8 times too high for five of nine films with much La or Zr, and only 0.4 to 0.6 of the four highest measured constants, those of Nb₂O₅, SrTa₂O₆, LaLuO₃ and a bismuth borate.", "electronic_dielectric_constant": 5.03, "static_dielectric_constant": 19.4, "mean_born_charges_e": {"Hf": 4.72, "N": -2.98, "O": -2.45, "Si": 3.47}}, "run_times": ["r²SCAN+rVV10 relaxation, perturbation theory with a field and Allen–Feldman sums in our DFT code (104 atoms): 1,017 s on 16 vCPUs (AMD EPYC)."]}